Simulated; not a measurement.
{"formula": "Cs3Bi2Br9", "space_group": "P-3m1", "property": "relaxed structure and ground state", "method": {"name": "r²SCAN0", "program": "dft", "in_general": "The crystal is relaxed with density functional theory in a plane-wave PAW code, using r²SCAN0, a hybrid of r²SCAN with a quarter of exact exchange, with spin. DFT starts from a learned potential's guess (PET-MAD or PET-OMat) where that lies near the starting structure, and from the starting structure too where the guess goes far. A few collinear magnetic orders are tried wherever a moment survives, and the relaxation keeps the starting symmetry unless such an order lowers it. All this is at 0 K, for perfectly ordered crystals, without zero-point energy, spin–orbit coupling, a Hubbard U or long-range dispersion forces. Here r²SCAN relaxes each crystal first and searches its magnetic orders. r²SCAN0 then relaxes it again on a coarser k-mesh, and its energy is corrected to the usual mesh by the change that r²SCAN shows between the two. In HSE06, where we tested it, that leaves an error of about 2 meV per atom in an insulator, and up to 20 in a metal. Where both functionals give a crystal no moments and a gap of over 0.15 eV, and r²SCAN shows that the coarser mesh displaces its structure, that is corrected in the same way.", "caveats": ["r²SCAN0 is meant for wide gaps. In our tests, those that it put under 5 eV were 0.8 eV too wide on average.", "Spin–orbit coupling, which is left out, may narrow this gap. In our tests on 266 insulators with bismuth, pooled over methods from PBE and r²SCAN to hybrids and G₀W₀, it took 0.45 eV off the gap in the median, and up to 1.7."]}, "values": {"volume_Å3_per_atom": 39.46, "density_g_per_cm3": 4.62, "formation_energy_eV_per_atom": -1.458, "band_gap_eV": 4.14, "least_direct_gap_eV": 4.14, "magnetic_order": "none"}, "structure": {"cell": {"a": 8.022, "c": 9.914}, "sites": [["Cs", "1a", 0, 0, 0], ["Cs", "2d", "1/3", "2/3", 0.336], ["Bi", "2d", "1/3", "2/3", 0.8101], ["Br", "3e", 0.5, 0, 0], ["Br", "6i", 0.1684, 0.8316, 0.6627]], "relaxed_in": "r²SCAN0", "starting_structure": "a measured one from the Crystallography Open Database", "before_relaxation": {"space_group": "P-3m1", "cell": {"a": 7.972, "c": 9.867}, "sites": [["Cs", "1a", 0, 0, 0], ["Cs", "2d", "1/3", "2/3", 0.3331], ["Bi", "2d", "1/3", "2/3", 0.8082], ["Br", "3e", 0.5, 0, 0], ["Br", "6i", 0.1676, 0.8324, 0.6606]]}}, "measured": ["Measured at an unlisted temperature: a = 7.972 Å and c = 9.867 Å (Lazarini, Acta Crystallographica B 33, 2961, 1977; COD 2106376). The relaxed volume is 1.7% larger. In the measured cell, the relaxed fractional coordinates put every atom within 0.03 Å of its measured place."], "notes_on_the_results": {"notes": ["Relaxed Cs₃Bi₂Br₉: space group P-3m1, 14 atoms in the primitive cell, 39.46 Å³ per atom, 4.62 g/cm³", "Neighbours: Cs1 has 12 Br (6 at 4.01 and 6 at 4.08 Å) [CsBr₁₂ cuboctahedron]. Cs2 has 12 Br (3 at 3.97, 6 at 4.01 and 3 at 4.06 Å) [CsBr₁₂ cuboctahedron]. Bi has 6 Br (3 at 2.72 and 3 at 2.98 Å) [BiBr₆ octahedron, angles 84 to 94°]. Br1 has 2 Bi at 2.98 Å (180° apart) and 4 Cs (2 at 4.01 and 2 at 4.06 Å). Br2 has 1 Bi at 2.72 Å and 4 Cs (1 at 3.97, 2 at 4.01 and 1 at 4.08 Å).", "Formation energy: −1.458 eV per atom, from bcc Cs (space group Im-3m), rhombohedral Bi (space group R-3m) and solid Br₂ (space group Cmce).", "Magnetism: no moments.", "r²SCAN had relaxed the crystal to 39.74 Å³ per atom.", "Band gap (r²SCAN0): 4.14 eV, direct, at Γ. Spin–orbit coupling, which is left out, may narrow this gap. In our tests on 266 insulators with bismuth, pooled over methods from PBE and r²SCAN to hybrids and G₀W₀, it took 0.45 eV off the gap in the median, and up to 1.7. On this structure r²SCAN's gap is 2.91 eV, and direct. r²SCAN0 is meant for wide gaps. In our tests, those that it put under 5 eV were 0.8 eV too wide on average."]}, "run_times": {"this_calculation": ["r²SCAN single point, 3 runs (14 atoms): from 8 s (18 k-points) to 14 s (100 k-points) on 4 vCPUs (AMD EPYC), summing to 32 s.", "r²SCAN relaxation (14 atoms, 18 k-points, 6 steps): 12 s on 4 vCPUs (AMD EPYC).", "r²SCAN relaxation (14 atoms, 100 k-points, 2 steps): 10 s on 16 vCPUs (Intel Xeon).", "r²SCAN0 relaxation (14 atoms, 18 k-points, 5 steps): 58 s on 16 vCPUs (AMD EPYC).", "r²SCAN single point with band energies (14 atoms, 18 k-points, bands at 50 k-points): 8 s on 16 vCPUs (AMD EPYC).", "r²SCAN single point with band energies (14 atoms, 18 k-points, bands at 5 k-points): 6 s on 4 vCPUs (AMD EPYC).", "r²SCAN0 single point with band energies (14 atoms, 18 k-points, bands at 1 k-point): 30 s on 16 vCPUs (AMD EPYC).", "Together these used 32 vCPU-minutes."]}}